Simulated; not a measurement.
{"formula": "NbWO5", "space_group": "C2/c", "property": "infrared spectrum", "method": {"name": "r²SCAN+U (U = 3 eV on W), from the harmonic vibrations at Γ and the Born charges, with those charges from Berry phases, and with the electronic permittivity in HSE06", "program": "dft", "known_error": "In our tests of r²SCAN on 200 measured infrared and Raman lines of 41 crystals, half of the frequencies were within 1.6% and nine in ten within 7%, soft ones worst, but no intensity was compared with a measurement; none of those tests was on a magnet."}, "notes": ["In our tests HSE06's electronic permittivity was 5% below the measured one in MnO, and 7 to 25% below PBEsol+U's in four oxides.", "By symmetry, the optical modes are 8Ag + 10Bg, seen in Raman spectra alone; and 10Au + 11Bu, seen in infrared spectra alone.", "Only a few kinds of bond are examined in naming a mode's motion, so it may also stretch others.", "The magnetic order has less symmetry than the atoms, and the modes are averaged over its domains, so any splitting that it causes is left out.", "The lines are at their harmonic, transverse frequencies, and a negative one is imaginary. Stability away from Γ wasn't calculated. Intensities are areas, averaged over directions and for a mole of the formula as it's written. A relative one has the largest as 100, and is null where symmetry forbids the line. Brackets give the direction of the field that is absorbed. Only the main shares of the kinetic energy are given.", "The values leave out spin–orbit coupling.", "The remaining notes are on the crystal's structure and ground state.", "The gap in r²SCAN+U may be too narrow, but a U on Mo or W can also open a gap in a crystal that is really a metal.", "The magnetic orders were compared without spin–orbit coupling, which is strong on W, and can change which is lowest.", "r²SCAN+U can choose the wrong magnetic order, or give one to a crystal that really has none.", "A U can give moments to a compound with one d electron that really has none, as it does the metal SrVO₃, and VO₂, whose ions really pair."], "caution": "Some of these results are doubtful; see the notes after them.", "values": {"infrared_active_lines": 21, "strongest_line_cm-1": null, "as_calculated_for_the_unstable_structure": {"strongest_line_cm-1": null, "its_intensity_km_per_mol": null, "total_intensity_km_per_mol": 17810, "highest_polar_longitudinal_frequency_cm-1": 989, "lines": [{"frequency_cm-1": -177, "symmetry": "Bu (⊥ b)", "relative_intensity": 100, "raman_active": false, "kinetic_energy": "O 74%, Nb 18%", "motion": "stretches Nb–O and W–O"}, {"frequency_cm-1": 68, "symmetry": "Bg", "relative_intensity": null, "raman_active": true, "kinetic_energy": "O 51%, Nb 49%"}, {"frequency_cm-1": 91, "symmetry": "Bg", "relative_intensity": null, "raman_active": true, "kinetic_energy": "O 96%"}, {"frequency_cm-1": 99, "symmetry": "Bu (⊥ b)", "relative_intensity": 2, "raman_active": false, "kinetic_energy": "W 59%, O 23%, Nb 18%"}, {"frequency_cm-1": 133, "symmetry": "Bg", "relative_intensity": null, "raman_active": true, "kinetic_energy": "O 98%"}, {"frequency_cm-1": 146, "symmetry": "Au (∥ b)", "relative_intensity": 6, "raman_active": false, "kinetic_energy": "O 82%, W 17%"}, {"frequency_cm-1": 160, "symmetry": "Bu (⊥ b)", "relative_intensity": 0, "raman_active": false, "kinetic_energy": "W 38%, O 34%, Nb 28%"}, {"frequency_cm-1": 168, "symmetry": "Ag", "relative_intensity": null, "raman_active": true, "kinetic_energy": "O 95%"}, {"frequency_cm-1": 168, "symmetry": "Au (∥ b)", "relative_intensity": 5, "raman_active": false, "kinetic_energy": "W 57%, O 43%"}, {"frequency_cm-1": 171, "symmetry": "Bu (⊥ b)", "relative_intensity": 10, "raman_active": false, "kinetic_energy": "O 84%"}, {"frequency_cm-1": 208, "symmetry": "Au (∥ b)", "relative_intensity": 0, "raman_active": false, "kinetic_energy": "W 58%, O 42%"}, {"frequency_cm-1": 212, "symmetry": "Ag", "relative_intensity": null, "raman_active": true, "kinetic_energy": "Nb 88%"}, {"frequency_cm-1": 215, "symmetry": "Bu (⊥ b)", "relative_intensity": 2, "raman_active": false, "kinetic_energy": "O 76%, Nb 18%"}, {"frequency_cm-1": 233, "symmetry": "Au (∥ b)", "relative_intensity": 9, "raman_active": false, "kinetic_energy": "O 61%, W 37%"}, {"frequency_cm-1": 246, "symmetry": "Au (∥ b)", "relative_intensity": 0, "raman_active": false, "kinetic_energy": "O 61%, W 35%"}, {"frequency_cm-1": 276, "symmetry": "Bu (⊥ b)", "relative_intensity": 4, "raman_active": false, "kinetic_energy": "O 61%, W 35%"}, {"frequency_cm-1": 276, "symmetry": "Bg", "relative_intensity": null, "raman_active": true, "kinetic_energy": "Nb 92%"}, {"frequency_cm-1": 287, "symmetry": "Ag", "relative_intensity": null, "raman_active": true, "kinetic_energy": "O 97%"}, {"frequency_cm-1": 319, "symmetry": "Au (∥ b)", "relative_intensity": 0, "raman_active": false, "kinetic_energy": "Nb 53%, W 31%, O 16%"}, {"frequency_cm-1": 340, "symmetry": "Bu (⊥ b)", "relative_intensity": 2, "raman_active": false, "kinetic_energy": "O 68%, Nb 18%"}, {"frequency_cm-1": 354, "symmetry": "Ag", "relative_intensity": null, "raman_active": true, "kinetic_energy": "O 99%"}, {"frequency_cm-1": 355, "symmetry": "Bg", "relative_intensity": null, "raman_active": true, "kinetic_energy": "O 93%"}, {"frequency_cm-1": 356, "symmetry": "Bu (⊥ b)", "relative_intensity": 2, "raman_active": false, "kinetic_energy": "O 45%, Nb 33%, W 22%"}, {"frequency_cm-1": 396, "symmetry": "Au (∥ b)", "relative_intensity": 0, "raman_active": false, "kinetic_energy": "O 90%"}, {"frequency_cm-1": 402, "symmetry": "Ag", "relative_intensity": null, "raman_active": true, "kinetic_energy": "O 97%"}, {"frequency_cm-1": 422, "symmetry": "Bg", "relative_intensity": null, "raman_active": true, "kinetic_energy": "O 59%, Nb 41%"}, {"frequency_cm-1": 440, "symmetry": "Bg", "relative_intensity": null, "raman_active": true, "kinetic_energy": "O 99%"}, {"frequency_cm-1": 482, "symmetry": "Ag", "relative_intensity": null, "raman_active": true, "kinetic_energy": "O 100%", "motion": "stretches Nb–O"}, {"frequency_cm-1": 490, "symmetry": "Au (∥ b)", "relative_intensity": 23, "raman_active": false, "kinetic_energy": "O 94%", "motion": "stretches Nb–O"}, {"frequency_cm-1": 528, "symmetry": "Bu (⊥ b)", "relative_intensity": 37, "raman_active": false, "kinetic_energy": "O 95%", "motion": "stretches W–O and Nb–O"}, {"frequency_cm-1": 546, "symmetry": "Bu (⊥ b)", "relative_intensity": 37, "raman_active": false, "kinetic_energy": "O 98%", "motion": "stretches W–O"}, {"frequency_cm-1": 551, "symmetry": "Au (∥ b)", "relative_intensity": 8, "raman_active": false, "kinetic_energy": "O 92%", "motion": "stretches Nb–O and W–O"}, {"frequency_cm-1": 636, "symmetry": "Bg", "relative_intensity": null, "raman_active": true, "kinetic_energy": "O 99%", "motion": "stretches W–O and Nb–O"}, {"frequency_cm-1": 655, "symmetry": "Ag", "relative_intensity": null, "raman_active": true, "kinetic_energy": "O 99%", "motion": "stretches W–O and Nb–O"}, {"frequency_cm-1": 657, "symmetry": "Bu (⊥ b)", "relative_intensity": 0, "raman_active": false, "kinetic_energy": "O 99%", "motion": "stretches W–O"}, {"frequency_cm-1": 681, "symmetry": "Bg", "relative_intensity": null, "raman_active": true, "kinetic_energy": "O 100%", "motion": "stretches W–O"}, {"frequency_cm-1": 856, "symmetry": "Au (∥ b)", "relative_intensity": 6, "raman_active": false, "kinetic_energy": "O 97%", "motion": "stretches Nb–O and W–O"}, {"frequency_cm-1": 915, "symmetry": "Bg", "relative_intensity": null, "raman_active": true, "kinetic_energy": "O 97%", "motion": "stretches W–O and Nb–O"}, {"frequency_cm-1": 940, "symmetry": "Ag", "relative_intensity": null, "raman_active": true, "kinetic_energy": "O 100%", "motion": "stretches W–O and Nb–O"}]}}, "structure": {"cell": {"a": 8.444, "b": 6.241, "c": 7.198, "beta": 115.28}, "sites": [["Nb", "4e", 0, 0.4767, 0.25], ["W", "4a", 0, 0, 0], ["O", "4e", 0, 0.142, 0.25], ["O", "8f", 0.0183, 0.3141, 0.9511], ["O", "8f", 0.2438, 0.032, 0.633]], "relaxed_in": "r²SCAN+U (U = 3 eV on W)", "starting_structure": "a calculated one from the Alexandria database"}, "ground_state": {"method": "r²SCAN+U", "program": "dft", "energy_above_hull_meV_per_atom": 32, "magnetic_order": "antiferromagnetic"}, "notes_on_the_results": {"notes": ["The mode at 177i cm⁻¹ would give the strongest line if its frequency were real. No line or strength counts as a value, since the structure is unstable.", "The Born charges, as means over directions and each element's atoms, are 7.93 for Nb, 7.97 for W and −3.18 for O. A line's dipole needn't follow from the mean Born charges, since their principal values run from 6.70 to 10.33 for Nb, from 5.42 to 10.74 for W and from −8.26 to −1.17 for O.", "An imaginary frequency means that in r²SCAN+U the crystal would distort along that vibration. Moving the atoms along the vibration at 177i cm⁻¹ would lower the space group to Cc."]}, "run_times": {"this_property": ["r²SCAN+U finite-difference Γ-point phonons with their ground state (28 atoms, 72 k-points, spin-polarised): 77 min on 16 vCPUs (AMD EPYC).", "r²SCAN+U single point with Berry-phase polarisation, 43 runs (28 atoms, 180 k-points, spin-polarised): 2.5 to 11 min each on 16 vCPUs (AMD EPYC), summing to 3.8 h.", "HSE06 single point (28 atoms, 30 k-points, spin-polarised): 8.0 min on 16 vCPUs (AMD EPYC).", "HSE06 DFPT permittivity and Born charges with their ground state (28 atoms, 30 k-points, spin-polarised): 62 min on 32 vCPUs (AMD EPYC).", "Together these used 117 vCPU-hours."]}}